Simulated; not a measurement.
{"formula": "Ba4Sr", "space_group": "I4/m", "property": "orbital make-up of the electronic states", "method": {"name": "r²SCAN, with Löwdin's projections of the states", "program": "our DFT code", "known_error": "In our tests on 61 crystals, our DFT code and VASP agreed within 0.05 eV on a centre and 1 point on a share nine times in ten, but another choice of orbitals often changes a share by 10 to 60% of itself, and typically moves a centre by 0.1 eV, or by 0.3 for an early metal's d and 0.7 for a metal's p."}, "notes": ["Our DFT code projects the states on free atoms' orbitals, made orthogonal by Löwdin's method, and our own script averages over energy, so counts and shares are approximate."], "caution": "The crystal's structure or ground state is in some doubt; see the notes after the results.", "structure": {"cell": {"a": 9.765, "c": 6.823}, "sites": [["Ba", "8h", 0.1997, 0.3977, 0], ["Sr", "2a", 0, 0, 0]], "relaxed_in": "r²SCAN", "starting_structure": "a calculated one from the Alexandria database"}, "values": {"filled_shells": null, "shares_at_the_fermi_level_percent": null}, "ground_state": {"method": "r²SCAN", "program": "our DFT code", "energy_above_hull_meV_per_atom": 22, "magnetic_order": "ferromagnetic"}, "notes_on_the_results": {"notes": ["A run for this analysis departs from the ground state's: the energy differs by over 25 meV per atom. So one of the two isn't converged, or they are in different states. For that reason its figures, which follow, don't count as the crystal's values. Filled states per atom, of the shells that this analysis covers, with their centre, and in brackets their mean energies around the 10% and the 90% mark: Ba 5p, 6.0 electrons at −14.82 eV (−14.98 to −14.70). Energies are from the Fermi level, and states are counted down to −17 eV. A shell may have gaps between its marks, and a little weight in a distant band can pull either one far out.", "A run for this analysis departs from the ground state's: the energy differs by over 25 meV per atom. So one of the two isn't converged, or they are in different states. For that reason its figures, which follow, don't count as the crystal's values. States at the Fermi level, per eV and per atom of each element: Ba 5d 0.804 and Sr 4d 0.498. So the states there are 78% Ba 5d, 12% Sr 4d and 10% in other orbitals. The d shells of Ba and Sr are wide enough to take in part of their neighbours' states, so their shares can be too high. All the states, of both spins, per eV and atom: 0.824 at the Fermi level. Below it they average 1.192 over 0.3 eV and 1.037 over 1.5 eV, and above it 2.070 and 2.166. Averaged over about 0.1 eV, the curve that gives those means has 1.280 at its own Fermi level, so the figures at the Fermi level depend much on how the states are smeared and sampled. Within 1.5 eV of the Fermi level, and averaged over about 0.1 eV, that density is highest (2.52) at +0.45 eV. It is lowest (0.36) at the lower end of that range.", "The remaining notes are on the crystal's structure and ground state.", "Another structure of this formula, one from Alexandria in space group R-3m, lies 8 meV per atom below the crystal.", "DFT often gives a metal weak moments that the real one lacks, so this one's may not be real."]}, "run_times": {"this_property": ["Our DFT code, r²SCAN single point with density of states, 8 runs (5 atoms, 12×12×12 k-mesh for the density of states, spin-polarised): from 69 s to 3.2 min (both of those: 7×7×7 k-mesh) on 16 vCPUs, summing to 16 min.", "Of these, the runs added for the analysis of the shells (methods run: r²SCAN) used 2.5 vCPU-hours.", "Of these, the runs added for the analysis of the Fermi level (methods run: r²SCAN) used 1.7 vCPU-hours.", "A calculation may also rest on runs that weren't added for it."]}}